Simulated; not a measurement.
{"material": "AlN/Al₀.₈₁₂₅Ga₀.₁₈₇₅N on AlN(0001)", "family": "junctions of wurtzite nitrides and oxides", "design": {"substrate": "AlN", "face": "0001", "first": "AlN", "second": "Al0.8125Ga0.1875N"}, "junction": "AlN/Al₀.₈₁₂₅Ga₀.₁₈₇₅N on AlN(0001)", "substrate": "AlN", "face": "0001", "method": "VASP. Each layer is strained to the substrate's lattice and relaxed in r²SCAN+rVV10. Its band edges are HSE06's, plus the shift that spin–orbit coupling gives the valence edge in r²SCAN. A superlattice of the two, relaxed in r²SCAN, lines them up. An alloy's conduction edge is the centre of its lowest unfolded valley.", "check_against_measurements": {"summary": "Against ten measured wurtzite junctions, all with GaN or ZnO as one side, changes in the barrier for holes were worse than predicting none. That comes from ScAlN on GaN, which missed a second-hand value (Jin et al., 2020, as quoted by Lonergan et al., 2026) by 0.79 eV. Our DFT code gives the same barrier within 0.01, and the cause is unchecked. Scandium was left out of these rules after that was seen. The other nine missed by 0.07 on average, where their measured barriers average only 0.11 and none is over 0.25, so they miss the bar too. Of four barriers for electrons, two came out at about half the measured value, and one at over twice it. Larger barriers are unchecked, and the gaps weren't scored.", "properties": {"barrier for electrons": {"bar": "missed, with only four measured junctions against the six needed, which were 0.18 eV off on barriers that average 0.33", "least_change_taken_as_resolved": "0.35 eV"}, "barrier for holes": {"bar": "missed, with an error in a change of 0.25 eV, or 0.09 without one junction with scandium, where predicting no change has 0.17 and the bar is half of that", "least_change_taken_as_resolved": "0.35 eV"}}, "failed": {"barrier for holes, counting one junction with scandium, which was then left out of the family": "an error in a change of 0.25 eV, against a bar of 0.09 and 0.17 for predicting no change"}}, "limits": "The atoms are at rest and the interfaces abrupt. Each layer is taken as coherent and uniform, whether or not it could be grown so. This method's gaps are mostly too small, by up to about 0.3 eV in cubic III–V compounds, 0.5 in cubic II–VI ones and 0.9 in ZnO, so it can close a narrow gap that is really open. On this polar face the layers' polarisation gives them fields. The barriers are the steps at the interfaces, without those. An alloy's small cell can split its top valence bands without any strain, which lifts its valence edge. The small cell also mixes the valleys, so the conduction edge can lie 0.3 eV above the cell's lowest level, and is then uncertain by about 0.1. The line-up is the mean over two cuts of the alloy's cell, of which the first is shown.", "definition": "A barrier is the step in energy that a carrier meets in passing from the first layer into the second, as the mean of the superlattice's two interfaces. For electrons it is the second layer's conduction edge less the first's, and for holes the first layer's valence edge less the second's.", "barriers_eV": {"HSE06": {"electrons": -0.369, "holes": -0.085}, "HSE06 with spin–orbit coupling": {"electrons": -0.369, "holes": -0.088}}, "alignment_as_calculated": "of type I, with both carriers in the second layer, though its smaller barrier is near enough to zero for the method's error to change the type", "fields_along_0001_in_the_superlattices_layers_MV_per_cm": [1.4, -1.6], "first_layer": {"material": "AlN", "cell": "four atoms", "unstrained_a_by_Vegards_law_A": 3.102, "mean_strain_in_plane_percent": 0.0, "strain_along_growth_axis_percent": 0.0, "mean_tensile_stress_in_plane_GPa": 0.0, "mean_bond_lengths_A": {"Al–N": 1.888}, "band_gap_eV": {"HSE06": 5.637, "HSE06 with spin–orbit coupling": 5.636}, "HSE06_valleys_above_conduction_edge_eV": {"Γ": [-0.0], "U": [0.67, 0.67, 0.67], "K": [0.71], "M": [1.55, 1.55, 1.55]}, "r2SCAN_splitting_of_top_two_valence_bands_eV": 0.223, "structure_before_relaxing": {"cell_A": [[3.102, 0.0, 0.0], [-1.551, 2.686, 0.0], [0.0, 0.0, 4.97]], "symbols": ["Al", "N", "Al", "N"], "positions_A": [[-0.0, 1.791, 1.242], [-0.0, 1.791, 3.106], [1.551, 0.895, 3.728], [1.551, 0.895, 0.621]]}, "structure_after_relaxing": {"cell_A": [[3.102, 0.0, 0.0], [-1.551, 2.686, 0.0], [0.0, 0.0, 4.97]], "symbols": ["Al", "N", "Al", "N"], "positions_A": [[0.0, 1.791, 1.226], [-0.0, 1.791, 3.123], [1.551, 0.895, 3.711], [1.551, 0.895, 0.638]]}}, "second_layer": {"material": "Al0.8125Ga0.1875N", "cell": "one special quasirandom structure of 32 atoms", "unstrained_a_by_Vegards_law_A": 3.117, "mean_strain_in_plane_percent": -0.48, "strain_along_growth_axis_percent": 0.36, "mean_tensile_stress_in_plane_GPa": -2.2, "mean_bond_lengths_A": {"Al–N": 1.886, "Ga–N": 1.936}, "band_gap_eV": {"HSE06": 5.183, "HSE06 with spin–orbit coupling": 5.18}, "HSE06_valleys_above_conduction_edge_eV": {"Γ": [0.0], "U": [0.96, 0.95, 0.95], "K": [1.15], "M": [1.86, 1.8, 1.8]}, "r2SCAN_splitting_of_top_two_valence_bands_by_strain_and_the_cells_low_symmetry_eV": 0.014, "structure_before_relaxing": {"cell_A": [[6.204, 0.0, 0.0], [-3.102, 5.373, 0.0], [0.0, 0.0, 10.049]], "symbols": ["Al", "N", "Al", "N", "Al", "N", "Al", "N", "Al", "N", "Al", "N", "Al", "N", "Ga", "N", "Ga", "N", "Al", "N", "Al", "N", "Al", "N", "Ga", "N", "Al", "N", "Al", "N", "Al", "N"], "positions_A": [[-0.0, 1.791, 1.256], [-0.0, 1.791, 3.14], [1.551, 0.895, 3.768], [1.551, 0.895, 0.628], [-0.0, 1.791, 6.281], [-0.0, 1.791, 8.165], [1.551, 0.895, 8.793], [1.551, 0.895, 5.653], [-1.551, 4.477, 1.256], [-1.551, 4.477, 3.14], [-0.0, 3.582, 3.768], [-0.0, 3.582, 0.628], [-1.551, 4.477, 6.281], [-1.551, 4.477, 8.165], [-0.0, 3.582, 8.793], [-0.0, 3.582, 5.653], [3.102, 1.791, 1.256], [3.102, 1.791, 3.14], [4.653, 0.895, 3.768], [4.653, 0.895, 0.628], [3.102, 1.791, 6.281], [3.102, 1.791, 8.165], [4.653, 0.895, 8.793], [4.653, 0.895, 5.653], [1.551, 4.477, 1.256], [1.551, 4.477, 3.14], [3.102, 3.582, 3.768], [3.102, 3.582, 0.628], [1.551, 4.477, 6.281], [1.551, 4.477, 8.165], [3.102, 3.582, 8.793], [3.102, 3.582, 5.653]]}, "structure_after_relaxing": {"cell_A": [[6.204, 0.0, 0.0], [-3.102, 5.373, 0.0], [0.0, 0.0, 10.056]], "symbols": ["Al", "N", "Al", "N", "Al", "N", "Al", "N", "Al", "N", "Al", "N", "Al", "N", "Ga", "N", "Ga", "N", "Al", "N", "Al", "N", "Al", "N", "Ga", "N", "Al", "N", "Al", "N", "Al", "N"], "positions_A": [[0.002, 1.785, 1.258], [-0.001, 1.787, 3.159], [1.547, 0.893, 3.771], [1.517, 0.876, 0.622], [0.001, 1.789, 6.264], [0.003, 1.753, 8.15], [1.548, 0.894, 8.776], [1.551, 0.895, 5.663], [-1.556, 4.482, 1.258], [-1.555, 4.479, 3.159], [-0.006, 3.578, 3.767], [-0.032, 3.563, 0.682], [-1.552, 4.479, 6.264], [-1.583, 4.499, 8.15], [-0.003, 3.58, 8.783], [-0.003, 3.58, 5.667], [3.103, 1.792, 1.252], [3.103, 1.791, 3.209], [4.657, 0.9, 3.784], [4.688, 0.916, 0.598], [3.1, 1.79, 6.272], [3.098, 1.789, 8.176], [4.654, 0.897, 8.762], [4.652, 0.899, 5.674], [1.559, 4.482, 1.266], [1.554, 4.479, 3.22], [3.108, 3.583, 3.784], [3.137, 3.602, 0.598], [1.551, 4.477, 6.26], [1.581, 4.495, 8.153], [3.104, 3.582, 8.762], [3.104, 3.58, 5.674]]}}, "superlattice_before_relaxing": {"cell_A": [[6.204, 0.0, 0.0], [-3.102, 5.373, 0.0], [0.0, 0.0, 29.994]], "symbols": ["Al", "N", "Al", "N", "Al", "N", "Al", "N", "Al", "N", "Al", "N", "Al", "N", "Al", "N", "Al", "N", "Al", "N", "Al", "N", "Al", "N", "Al", "N", "Al", "N", "Al", "N", "Al", "N", "Al", "N", "Al", "N", "Al", "N", "Al", "N", "Al", "N", "Al", "N", "Al", "N", "Al", "N", "Al", "N", "Al", "N", "Al", "N", "Al", "N", "Al", "N", "Al", "N", "Al", "N", "Ga", "N", "Ga", "N", "Al", "N", "Al", "N", "Al", "N", "Ga", "N", "Al", "N", "Al", "N", "Al", "N", "Al", "N", "Al", "N", "Al", "N", "Al", "N", "Ga", "N", "Al", "N", "Ga", "N", "Al", "N"], "positions_A": [[-0.0, 1.791, 1.226], [-0.0, 1.791, 3.123], [1.551, 0.895, 3.711], [1.551, 0.895, 0.638], [-0.0, 1.791, 6.196], [-0.0, 1.791, 8.093], [1.551, 0.895, 8.681], [1.551, 0.895, 5.608], [-0.0, 1.791, 11.166], [-0.0, 1.791, 13.063], [1.551, 0.895, 13.651], [1.551, 0.895, 10.578], [-1.551, 4.477, 1.226], [-1.551, 4.477, 3.123], [-0.0, 3.582, 3.711], [-0.0, 3.582, 0.638], [-1.551, 4.477, 6.196], [-1.551, 4.477, 8.093], [-0.0, 3.582, 8.681], [-0.0, 3.582, 5.608], [-1.551, 4.477, 11.166], [-1.551, 4.477, 13.063], [-0.0, 3.582, 13.651], [-0.0, 3.582, 10.578], [3.102, 1.791, 1.226], [3.102, 1.791, 3.123], [4.653, 0.895, 3.711], [4.653, 0.895, 0.638], [3.102, 1.791, 6.196], [3.102, 1.791, 8.093], [4.653, 0.895, 8.681], [4.653, 0.895, 5.608], [3.102, 1.791, 11.166], [3.102, 1.791, 13.063], [4.653, 0.895, 13.651], [4.653, 0.895, 10.578], [1.551, 4.477, 1.226], [1.551, 4.477, 3.123], [3.102, 3.582, 3.711], [3.102, 3.582, 0.638], [1.551, 4.477, 6.196], [1.551, 4.477, 8.093], [3.102, 3.582, 8.681], [3.102, 3.582, 5.608], [1.551, 4.477, 11.166], [1.551, 4.477, 13.063], [3.102, 3.582, 13.651], [3.102, 3.582, 10.578], [0.002, 1.785, 16.168], [-0.001, 1.787, 18.07], [1.547, 0.893, 18.681], [1.517, 0.876, 15.532], [0.001, 1.789, 21.174], [0.003, 1.753, 23.06], [1.548, 0.894, 23.686], [1.551, 0.895, 20.574], [-1.556, 4.482, 16.168], [-1.555, 4.479, 18.07], [-0.006, 3.578, 18.678], [-0.032, 3.563, 15.592], [-1.552, 4.479, 21.174], [-1.583, 4.499, 23.06], [-0.003, 3.58, 23.694], [-0.003, 3.58, 20.578], [3.103, 1.792, 16.162], [3.103, 1.791, 18.119], [4.657, 0.9, 18.695], [4.688, 0.916, 15.508], [3.1, 1.79, 21.182], [3.098, 1.789, 23.086], [4.654, 0.897, 23.673], [4.652, 0.899, 20.585], [1.559, 4.482, 16.176], [1.554, 4.479, 18.131], [3.108, 3.583, 18.695], [3.137, 3.602, 15.508], [1.551, 4.477, 21.17], [1.581, 4.495, 23.064], [3.104, 3.582, 23.673], [3.104, 3.58, 20.585], [0.002, 1.785, 26.224], [-0.001, 1.787, 28.125], [1.547, 0.893, 28.737], [1.517, 0.876, 25.588], [-1.556, 4.482, 26.224], [-1.555, 4.479, 28.125], [-0.006, 3.578, 28.734], [-0.032, 3.563, 25.648], [3.103, 1.792, 26.218], [3.103, 1.791, 28.175], [4.657, 0.9, 28.75], [4.688, 0.916, 25.564], [1.559, 4.482, 26.232], [1.554, 4.479, 28.187], [3.108, 3.583, 28.75], [3.137, 3.602, 25.564]]}, "superlattice_after_relaxing": {"cell_A": [[6.204, 0.0, 0.0], [-3.102, 5.373, 0.0], [0.0, 0.0, 29.994]], "symbols": ["Al", "N", "Al", "N", "Al", "N", "Al", "N", "Al", "N", "Al", "N", "Al", "N", "Al", "N", "Al", "N", "Al", "N", "Al", "N", "Al", "N", "Al", "N", "Al", "N", "Al", "N", "Al", "N", "Al", "N", "Al", "N", "Al", "N", "Al", "N", "Al", "N", "Al", "N", "Al", "N", "Al", "N", "Al", "N", "Al", "N", "Al", "N", "Al", "N", "Al", "N", "Al", "N", "Al", "N", "Ga", "N", "Ga", "N", "Al", "N", "Al", "N", "Al", "N", "Ga", "N", "Al", "N", "Al", "N", "Al", "N", "Al", "N", "Al", "N", "Al", "N", "Al", "N", "Ga", "N", "Al", "N", "Ga", "N", "Al", "N"], "positions_A": [[0.001, 1.792, 1.232], [0.001, 1.792, 3.125], [1.551, 0.896, 3.716], [1.549, 0.894, 0.636], [-0.0, 1.791, 6.197], [-0.0, 1.791, 8.091], [1.551, 0.896, 8.68], [1.551, 0.896, 5.608], [0.001, 1.792, 11.163], [0.002, 1.792, 13.055], [1.548, 0.893, 13.653], [1.551, 0.896, 10.573], [-1.55, 4.477, 1.232], [-1.55, 4.478, 3.125], [0.001, 3.582, 3.716], [-0.003, 3.58, 0.632], [-1.551, 4.477, 6.197], [-1.551, 4.477, 8.091], [0.0, 3.582, 8.68], [0.0, 3.582, 5.608], [-1.55, 4.478, 11.163], [-1.549, 4.478, 13.055], [-0.003, 3.58, 13.653], [0.0, 3.582, 10.572], [3.101, 1.791, 1.229], [3.101, 1.791, 3.123], [4.653, 0.895, 3.713], [4.655, 0.898, 0.643], [3.102, 1.791, 6.198], [3.103, 1.791, 8.091], [4.653, 0.895, 8.682], [4.653, 0.895, 5.606], [3.101, 1.79, 11.168], [3.099, 1.789, 13.062], [4.656, 0.897, 13.642], [4.653, 0.895, 10.577], [1.55, 4.477, 1.226], [1.55, 4.477, 3.121], [3.102, 3.582, 3.713], [3.105, 3.583, 0.643], [1.551, 4.478, 6.197], [1.552, 4.478, 8.091], [3.102, 3.582, 8.682], [3.102, 3.582, 5.606], [1.549, 4.476, 11.167], [1.548, 4.476, 13.062], [3.105, 3.584, 13.642], [3.102, 3.582, 10.577], [0.001, 1.792, 16.17], [-0.0, 1.791, 18.074], [1.547, 0.893, 18.681], [1.517, 0.876, 15.552], [0.002, 1.789, 21.174], [0.003, 1.753, 23.061], [1.548, 0.894, 23.683], [1.55, 0.895, 20.576], [-1.55, 4.478, 16.17], [-1.551, 4.477, 18.074], [-0.005, 3.579, 18.685], [-0.034, 3.562, 15.552], [-1.552, 4.48, 21.174], [-1.583, 4.499, 23.061], [-0.003, 3.58, 23.694], [-0.003, 3.58, 20.584], [3.103, 1.791, 16.173], [3.103, 1.792, 18.129], [4.658, 0.9, 18.694], [4.688, 0.915, 15.529], [3.1, 1.79, 21.179], [3.099, 1.789, 23.085], [4.654, 0.897, 23.67], [4.653, 0.898, 20.587], [1.551, 4.477, 16.175], [1.552, 4.478, 18.134], [3.108, 3.584, 18.694], [3.137, 3.602, 15.529], [1.552, 4.478, 21.171], [1.581, 4.495, 23.066], [3.104, 3.582, 23.67], [3.105, 3.581, 20.587], [0.002, 1.784, 26.221], [-0.0, 1.787, 28.124], [1.546, 0.893, 28.734], [1.517, 0.876, 25.587], [-1.556, 4.483, 26.221], [-1.555, 4.479, 28.124], [-0.006, 3.578, 28.727], [-0.033, 3.563, 25.65], [3.102, 1.791, 26.215], [3.103, 1.791, 28.177], [4.658, 0.899, 28.745], [4.688, 0.916, 25.564], [1.559, 4.482, 26.225], [1.554, 4.479, 28.183], [3.108, 3.585, 28.745], [3.138, 3.602, 25.564]]}, "run_times": ["r²SCAN+rVV10 relaxation of a strained layer in VASP, 2 runs (4 to 32 atoms): 98 to 638 s each on 16 vCPUs (AMD EPYC, Intel Xeon).", "r²SCAN and HSE06 levels of a strained layer in VASP, 2 runs (4 to 32 atoms): 66 to 1,143 s each on 16 vCPUs (AMD EPYC).", "r²SCAN levels of a strained layer, without and with spin–orbit coupling, in VASP, 2 runs (4 to 32 atoms): 37 to 364 s each on 16 vCPUs (AMD EPYC, Intel Xeon).", "r²SCAN relaxation of the superlattice in VASP, 2 runs (96 atoms): 603 to 684 s each on 60 vCPUs (Intel Xeon)."]}